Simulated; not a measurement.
{"material": "amorphous Si₅₃B₂₃Ge₁₅Zr₉ oxide", "family": "silicate glasses and oxynitrides", "design": {"base": "Si", "second": "Zr", "second_percent": 9, "third": "B", "third_percent": 23, "fourth": "Ge", "fourth_percent": 15, "nitrogen": 0}, "nominal_atomic_percent": {"B": 7.97, "Ge": 5.2, "O": 65.34, "Si": 18.37, "Zr": 3.12}, "method": "The learned potential PET-MAD-S 1.6 cooled 6 melts of about 99 atoms (starting temperature 4100 to 4500 K) at 110 to 120 K/ps, with its pressure corrected to DFT's, to 45% of their starting temperature, and then to 300 K in a few ps. r²SCAN+rVV10 then relaxed each glass's atoms and volume at 0 K. Springs kept the hot anions from pairing. So fast a quench leaves more disorder than a real glass has, and the composition may really crystallise or unmix. VASP then calculated the cells in r²SCAN+rVV10 at one k-point, without spin. A cell counts as relaxed if no force is over 0.15 eV/Å. A learned potential proposes how the ions follow a strain or a field, and directions in which it slides are pinned. That can leave one cell's modulus a fifth too high. The moduli are Voigt's averages, an upper bound. Neighbours are counted within 1.32 times the cation's usual distance to its three nearest anions, and their means are over the cations. The mean bond length averages each kind of bond's median. The formation energy is from the elements' crystals and molecules, whose runs had their own cutoff and k-meshes, with no correction. The electrons' responses are plain r²SCAN's. The spectrum is of independent electrons on a finer mesh, with the empty bands raised by HSE06's shift. Tauc's line is fitted where α is 30,000 to 200,000 per cm, and no gap is given where it ends well below the cells' lowest transitions. The index is at 633 nm, from ε∞ in a finite field, with that spectrum's dispersion.", "check_against_measurements": {"summary": "Against measurements on dense films and bulk glasses of oxides and oxynitrides, this method's mean error, and its root-mean-square error in a change, were: density 1% low and 5% (45 cases); Young's modulus 18% low and 21% (29 cases); index 1% high and 3% (34 cases); dielectric constant κ 3% low and 37% (76 cases); Tauc gap 13% low and 23% (31 cases, and 1 with no value). Over amorphous materials of all sorts, they were 1% high and 2% for 50 bond lengths, and 1% high and 13% for 53 coordination numbers. No formation energy or thermal conductivity was compared.", "properties": {"density": {"bar": "met", "least_change_taken_as_resolved": "12%"}, "Young's modulus": {"bar": "missed, with an error in a change of 21% (23% among films), against a bar of 11% and 64% for predicting no change", "least_change_taken_as_resolved": "26%"}, "refractive index": {"bar": "missed, with an error in a change of 4.1% among films, against a bar of 3.5% and 19% for predicting no change", "least_change_taken_as_resolved": "7%"}, "dielectric constant κ": {"bar": "missed, with an error in a change of 37% (45% among films), against a bar of 15% and 90% for predicting no change", "least_change_taken_as_resolved": "57%"}, "Tauc gap": {"bar": "missed, with an error in a change of 23%, against a bar of 9% and 39% for predicting no change", "least_change_taken_as_resolved": "26%"}, "mean bond length": {"bar": "missed, with an error in a change of 2.7% among films, against a bar of 2% and 22% for predicting no change", "least_change_taken_as_resolved": "4%"}, "mean coordination number": {"bar": "missed, with an error in a change of 13% (15% among films), against a bar of 10% and 69% for predicting no change", "least_change_taken_as_resolved": "17%"}}}, "density_g_per_cm3": {"mean": 2.659, "standard_error": 0.045, "cells": 6}, "youngs_modulus_gpa": {"mean": 50.387, "standard_error": 3.243, "cells": 6}, "refractive_index": {"mean": 1.551, "standard_error": 0.014, "cells": 4}, "static_dielectric_constant": {"mean": 5.066, "standard_error": 0.206, "cells": 4}, "tauc_gap_ev": {"mean": 6.116, "standard_error": 0.14, "cells": 4}, "mean_coordination": {"mean": 3.908, "standard_error": 0.009, "cells": 6}, "mean_bond_length_angstrom": {"mean": 1.645, "standard_error": 0.002, "cells": 6}, "formation_energy_ev_per_atom": {"mean": -2.72, "standard_error": 0.01, "cells": 6}, "reuss_lower_bound_on_youngs_modulus_gpa": 37.578, "neighbours": {"B": {"O": {"number": 3.021, "median_distance_angstrom": 1.37}}, "Ge": {"O": {"number": 4.065, "median_distance_angstrom": 1.744}}, "O": {"B": {"number": 0.374, "median_distance_angstrom": 1.37}, "Ge": {"number": 0.325, "median_distance_angstrom": 1.744}, "Si": {"number": 1.124, "median_distance_angstrom": 1.621}, "Zr": {"number": 0.253, "median_distance_angstrom": 2.029}}, "Si": {"O": {"number": 4.0, "median_distance_angstrom": 1.621}}, "Zr": {"O": {"number": 5.444, "median_distance_angstrom": 2.029}}}, "spectrum": {"note": "Near and below the gap it includes the defect states that so fast a quench leaves.", "photon_energy_ev": [5.1, 5.6, 6.1, 6.6, 7.1, 7.6, 8.1, 8.6, 9.1], "epsilon_2": [0.0, 0.004, 0.017, 0.13, 0.446, 0.854, 1.089, 0.997, 1.039]}, "notes_on_the_results": {"remarks": ["HSE06's highest filled and lowest empty levels at Γ, which may be a defect's, lie 5.85, 6.03, 5.49, 6.05 eV apart in the cells. It puts the six levels on each side of the gap 1.27 eV further apart, on average, than r²SCAN does.", "Tauc's line is fitted to the cells' mean r²SCAN spectrum of independent electrons, raised by that much, where α is 30,000 to 200,000 cm⁻¹. α first reaches 10,000 cm⁻¹ at 6.40 eV and 100,000 cm⁻¹ at 7.20 eV.", "The cells' own indices are 1.525, 1.589, 1.548, 1.542, and those cells' mean density is 2.666 g/cm³."]}, "run_times": ["melt and quench on the learned potential PET-MAD-S 1.6 (with VASP's single points, to correct its pressure), 6 runs (98 to 101 atoms): 6,378 to 16,834 s each on 4 vCPUs (AMD EPYC, Intel Xeon).", "r²SCAN+rVV10 relaxation in VASP, 6 runs (98 to 101 atoms): 401 to 1,385 s each on 16 vCPUs (AMD EPYC, Intel Xeon).", "r²SCAN response to a field in VASP, 4 runs (98 atoms): 1,730 to 3,724 s each on 16 vCPUs (AMD EPYC).", "r²SCAN response to a field in VASP (again, by damped steps, as the Born charges had missed their sum rule) (98 atoms): 2,982 s on 16 vCPUs (AMD EPYC).", "r²SCAN+rVV10 force constants in VASP, 4 runs (98 atoms): 1,242 to 1,732 s each on 16 vCPUs (AMD EPYC).", "r²SCAN+rVV10 elastic constants in VASP, 6 runs (98 to 101 atoms): 1,840 to 3,839 s each on 16 vCPUs (AMD EPYC, Intel Xeon).", "HSE06 levels in VASP, 4 runs (98 atoms): 141 to 267 s each on 16 vCPUs (AMD EPYC, Intel Xeon).", "r²SCAN optical spectrum in VASP, 4 runs (98 atoms): 717 to 821 s each on 16 vCPUs (AMD EPYC)."]}